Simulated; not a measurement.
{"material": "amorphous SiO₂", "defect": "N in place of O", "method": "These results are calculated by density functional theory, in the hybrid HSE06 unless a key names another functional. The film is modelled by 6 periodic cells, with no surface, which were chosen from 12 for a low energy, a wide gap and few dangling bonds. First the learned potential PET-MAD-S 1.6 quenched them from the melt at about 80 K/ps, with springs to keep hot anions from pairing. r²SCAN then aged each by keeping whichever of over 100 local disturbances lowered it, and r²SCAN+rVV10 relaxed it to zero stress. Plain r²SCAN then relaxed its atoms once more. Each site is a random O atom of a cell. The film only relaxes about the defect, and isn't melted or annealed with it, so an impurity that was there during growth may be bonded otherwise. Our plane-wave PAW DFT code relaxed each charge at fixed volume and spin, first in r²SCAN (500 eV) from distorted starts and from the neighbouring charges' structures, and then in HSE06 (450 eV) from the best of those, at the k-point (¼, ¼, ¼), with Γ too for the band edges. Spin–orbit coupling and zero-point motion are left out. Charged cells have Kumagai and Oba's correction, and vertical levels that of Gake et al., both in our own code, with the film's dielectric constants from perturbation theory in r²SCAN, at Γ in one to three of its cells.", "known_error": "In our tests, mostly on vacancies, H and main-group guests in oxides and nitrides, a site's thermodynamic level in HSE06 moved by 0.05 eV in VASP at the same structures (root mean square), by 0.2 in a cell four times as large, and by 0.2 with 60% more starts, which moved a mean of six sites by 0.1. Most hardly moved, and a few by 1 eV or more. Those starts moved HSE06's vertical levels by 0.4 eV, and formation energies in both HSE06 and r²SCAN by 0.2, apart from two sites in Si₃N₄. Where we compared them, HSE06's gaps of such cells lay from about 1.5 eV under measured ones (SiO₂ and AlN) to about 1 over (Nb₂O₅), so whether a level near an edge is in a real film's gap isn't settled.", "check_against_measurements": "In HSE06, eleven vertical levels in amorphous oxides were 0.9 eV from measured absorption, photoemission and detrapping energies (root mean square), which misses our bar of 0.6, though an absorption also has the attraction that these leave out. The error in a change was 1.2 eV, against 2.1 for predicting none. HSE06's thermodynamic levels in two silicate glasses failed against redox potentials in melts: under 80% of pairs were in order, and changes were worse than predicting none. A melt compensates each charge and these cells don't, and the errors follow the defect's charge, by about 1 eV for each unit.", "warnings": ["Some of these results are doubtful; see the notes after them."], "definitions": "A level is the Fermi level at which two relaxed charges are equal in energy, whatever barrier lies between them. A vertical level keeps the atoms of its first charge, and has no attraction between electron and hole. Each method's edges are its own highest filled and lowest empty levels of the same cell with nothing added. They can be tail states, and they and the film's own traps can lie on the miscoordinated atoms that a fast quench leaves. U is the level at which a charge gains an electron less that at which it loses one. It is given only at sites where every carrier is on or beside the defect, so its mean needn't be the difference of the mean levels. A carrier counts as spread if under about half of it lies in a sphere of 15 atoms' volume. So small a cell can't hold a shallow, hydrogen-like state. A state with no unpaired electron is spin-restricted. Each method has its own state of each charge, which is the lowest that it found, except that one with a spread carrier has to be 0.7 eV lower to count, and one with a carrier trapped elsewhere 0.5 eV. Charges that weren't tried can be lower, as the film itself can trap further carriers. A bond is any contact within 0.45 Å of the covalent radii's sum that no third atom bridges at over 80°. Formation energies have the Fermi level at the method's own valence edge, and exchange atoms with N₂ molecules and O₂ molecules. They leave out what the glass itself gained, where undoing the defect shows a gain. An atom's spin or share is that in its Voronoi cell.", "charges_tried": ["+1", "0", "−1"], "site": "2 of 6", "place_angstrom": [2.65, 8.63, 5.55], "bonds_of_the_O_that_was_there_in_r2scan": "Si at 1.62, Si at 1.62 Å", "the_host_cells_atoms_by_number_of_bonds_in_r2scan": {"O": {"2": 72}, "Si": {"4": 36}}, "structure_before_relaxing_made_from_the_r2scan_host": {"lattice_angstrom": [[11.727, 0.015, -0.007], [0.015, 11.403, 0.171], [-0.007, 0.171, 11.573]], "positions_angstrom": {"O1": [3.82, 2.45, 1.67], "O2": [4.86, 1.62, 11.24], "O3": [5.85, 9.45, 1.54], "O4": [7.17, 10.68, 3.38], "O5": [0.85, 3.22, 7.81], "O6": [8.36, 8.76, 2.03], "O7": [6.43, 3.31, 5.99], "O8": [9.11, 4.17, 11.43], "O9": [11.18, 3.27, 10.03], "O10": [3.22, 9.47, 1.35], "O11": [8.32, 3.77, 4.19], "O12": [1.16, 5.36, 11.24], "O13": [7.91, 1.78, 7.53], "O14": [8.79, 6.46, 0.84], "O15": [11.63, 5.28, 2.88], "O16": [5.78, 6.83, 11.23], "O17": [3.09, 5.37, 9.44], "O18": [7.32, 2.04, 10.7], "O19": [3.64, 5.29, 0.4], "O20": [8.17, 5.28, 6.36], "O21": [9.35, 11.15, 6.89], "O22": [2.46, 0.52, 0.26], "O23": [4.16, 6.84, 4.23], "O24": [1.59, 3.27, 2.78], "O25": [9.71, 1.6, 11.51], "O26": [4.35, 0.02, 2.32], "O27": [10.11, 4.2, 7.78], "O28": [1.82, 3.36, 5.32], "O29": [9.74, 2.1, 5.67], "O30": [3.39, 2.97, 7.4], "O31": [10.5, 1.63, 8.13], "O32": [2.71, 7.66, 7.98], "O33": [7.91, 6.12, 9.99], "O34": [2.26, 5.29, 6.94], "O35": [10.15, 9.5, 11.03], "O36": [11.37, 3.28, 1.02], "O37": [10.45, 6.17, 10.46], "O38": [9.48, 6.71, 3.33], "O39": [6.07, 1.78, 3.05], "O40": [0.41, 8.67, 6.94], "O41": [2.91, 10.07, 10.35], "O42": [8.49, 11.21, 10.05], "O43": [2.39, 10.21, 7.74], "O44": [5.48, 5.63, 2.1], "O45": [10.49, 5.0, 5.21], "O46": [3.56, 0.79, 8.89], "O47": [9.61, 8.83, 5.98], "O48": [8.69, 1.38, 3.32], "O49": [3.83, 4.37, 3.79], "O50": [10.86, 8.05, 1.54], "O51": [5.88, 4.16, 11.47], "O52": [0.72, 6.24, 8.84], "O53": [0.58, 7.9, 10.9], "O54": [0.8, 9.96, 0.5], "O55": [4.88, 9.89, 8.46], "O56": [7.2, 9.56, 7.13], "O57": [11.51, 7.32, 4.8], "O58": [6.25, 5.4, 4.52], "O59": [7.83, 11.16, 0.94], "O60": [7.63, 8.71, 10.56], "O61": [7.03, 0.81, 5.27], "O62": [10.34, 6.71, 7.13], "O63": [10.8, 2.86, 3.47], "O64": [5.33, 1.24, 7.14], "O65": [3.54, 1.84, 4.09], "O66": [5.32, 2.93, 9.14], "O67": [4.46, 9.29, 3.81], "O68": [5.12, 8.33, 6.26], "O69": [9.31, 9.15, 8.58], "O70": [6.15, 7.63, 8.66], "O71": [2.7, 3.19, 10.94], "Si72": [8.33, 0.85, 11.11], "Si73": [0.28, 6.41, 10.38], "Si74": [0.06, 3.68, 2.53], "Si75": [5.88, 2.74, 10.65], "Si76": [4.47, 9.85, 2.3], "Si77": [10.8, 6.07, 4.03], "Si78": [5.82, 8.86, 7.63], "Si79": [11.47, 8.79, 0.22], "Si80": [9.37, 1.3, 7.03], "Si81": [6.67, 1.8, 6.49], "Si82": [3.46, 10.57, 8.91], "Si83": [10.33, 3.1, 11.4], "Si84": [8.88, 9.63, 10.06], "Si85": [6.84, 7.34, 10.1], "Si86": [11.11, 3.1, 8.43], "Si87": [3.4, 1.83, 0.23], "Si88": [8.82, 9.66, 7.13], "Si89": [2.02, 8.8, 7.04], "Si90": [7.33, 9.98, 1.93], "Si91": [4.92, 5.55, 3.63], "Si92": [2.36, 10.31, 0.25], "Si93": [4.12, 8.26, 4.99], "Si94": [10.93, 7.91, 6.2], "Si95": [4.49, 1.52, 2.82], "Si96": [7.23, 0.81, 3.68], "Si97": [7.3, 4.45, 5.26], "Si98": [9.41, 2.56, 4.17], "Si99": [9.04, 5.75, 11.09], "Si100": [2.69, 3.24, 3.97], "Si101": [2.24, 6.15, 8.3], "Si102": [2.64, 4.81, 10.9], "Si103": [4.38, 2.0, 8.19], "Si104": [9.36, 7.51, 1.93], "Si105": [5.25, 5.38, 0.51], "Si106": [9.77, 5.28, 6.65], "Si107": [2.07, 3.68, 6.87], "N108": [2.65, 8.63, 5.55]}}, "gap_in_hse06_ev": 7.51, "gap_in_r2scan_ev": 6.36, "levels": [{"charges": "+1/0", "above_valence_edge_in_hse06_ev": 1.25, "below_conduction_edge_in_hse06_ev": 6.26, "above_valence_edge_in_r2scan_ev": 0.45}, {"charges": "0/−1", "above_valence_edge_in_hse06_ev": 3.8, "below_conduction_edge_in_hse06_ev": 3.71, "above_valence_edge_in_r2scan_ev": 2.93}], "vertical_levels": [{"from_charge": "+1", "to_charge": "0", "above_valence_edge_in_hse06_ev": 2.82, "below_conduction_edge_in_hse06_ev": 4.7}, {"from_charge": "0", "to_charge": "+1", "above_valence_edge_in_hse06_ev": -0.19, "below_conduction_edge_in_hse06_ev": 7.7, "notes_on_hse06": ["Here it lies within the valence band."]}, {"from_charge": "0", "to_charge": "−1", "above_valence_edge_in_hse06_ev": 5.18, "below_conduction_edge_in_hse06_ev": 2.33}, {"from_charge": "−1", "to_charge": "0", "above_valence_edge_in_hse06_ev": 2.47, "below_conduction_edge_in_hse06_ev": 5.04}], "u_by_charge_in_hse06_ev": {"0": 2.55}, "states_in_hse06": [{"charge": "+1", "unpaired_electrons": 2, "carriers": "on or beside the defect", "lowest_of_the_charges_tried_at_fermi_levels": "below 1.25 eV", "formation_energy_in_hse06_ev": 4.17, "formation_energy_in_r2scan_ev": 4.89, "correction_included_in_hse06_ev": 0.45, "bonds_of_the_added_N": "Si at 1.81, Si at 1.81 Å", "atoms_with_most_spin": [{"atom": "N108", "spin": 1.74}], "unpaired_electrons_tried_in_either_method": [0, 2], "starts": {"HSE06": 1, "r²SCAN": 12}, "largest_force_ev_per_angstrom": 0.036, "relaxed_positions_of_atoms_that_moved_over_0.15_angstrom": {"Si89": [1.86, 8.84, 7.22], "Si93": [4.3, 8.21, 4.9]}}, {"charge": "0", "unpaired_electrons": 1, "carriers": "on or beside the defect", "lowest_of_the_charges_tried_at_fermi_levels": "above 1.25 eV and below 3.80 eV", "formation_energy_in_hse06_ev": 5.42, "formation_energy_in_r2scan_ev": 5.35, "bonds_of_the_added_N": "Si at 1.71, Si at 1.72 Å", "atoms_with_most_spin": [{"atom": "N108", "spin": 0.88}], "unpaired_electrons_tried_in_either_method": [1], "starts": {"HSE06": 1, "r²SCAN": 11}, "largest_force_ev_per_angstrom": 0.027, "relaxed_positions_of_atoms_that_moved_over_0.15_angstrom": {"O3": [5.86, 9.58, 1.42], "O23": [4.06, 6.73, 4.32], "O26": [4.23, -0.08, 2.49], "O67": [4.68, 9.05, 3.67], "N108": [2.64, 8.84, 5.44]}}, {"charge": "−1", "unpaired_electrons": 0, "lowest_of_the_charges_tried_at_fermi_levels": "above 3.80 eV", "formation_energy_in_hse06_ev": 9.22, "formation_energy_in_r2scan_ev": 8.27, "correction_included_in_hse06_ev": 0.46, "bonds_of_the_added_N": "Si at 1.61, Si at 1.62 Å", "unpaired_electrons_tried_in_either_method": [0], "starts": {"HSE06": 1, "r²SCAN": 6}, "largest_force_ev_per_angstrom": 0.023, "relaxed_positions_of_atoms_that_moved_over_0.15_angstrom": {"O3": [5.85, 9.6, 1.42], "O26": [4.22, -0.08, 2.49], "O67": [4.71, 9.03, 3.68], "N108": [2.62, 8.82, 5.44]}}], "notes_on_the_results": {"warnings": ["HSE06 often shares a hole between two O in silica, as at five of our six sites of Al there, where spin resonance finds it on one."]}}